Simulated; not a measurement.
{"formula": "Ca9In4H", "space_group": "I4/m", "property": "plasma frequency and Fermi velocity", "method": {"name": "r²SCAN", "program": "The DFT code and BoltzTraP2 26.3.1", "known_error": "In our tests on 28 metals, its plasma frequencies missed the measured ones by 13% in the median and were mostly too high, most of all in the magnets Fe and FeSn, at 1.7 and 2.6 times the measured."}, "notes": ["BoltzTraP2 interpolated the bands from 1498 irreducible k-points. The sums over the Fermi surface are at 300 K, without spin–orbit coupling. The plasma frequency is Drude's, unscreened. All electrons are taken to have one mean free path λ, which isn't calculated. Correlations that make electrons heavier are left out."], "values": {"plasma_frequency_eV": 1.81, "rms_fermi_velocity_1e5_m_per_s": 2.3, "resistivity_times_mean_free_path_1e-16_ohm_m2": 37.7, "lowest_plasma_frequency_eV": 1.56, "highest_plasma_frequency_eV": 1.92, "resistivity_times_mean_free_path_along_best_axis_1e-16_ohm_m2": 34.5, "resistivity_times_mean_free_path_along_worst_axis_1e-16_ohm_m2": 46.4}, "structure": {"cell": {"a": 12.497, "c": 5.37}, "sites": [["Ca", "2a", 0, 0, 0], ["Ca", "8h", 0.1135, 0.3778, 0], ["Ca", "8h", 0.3174, 0.5993, 0], ["In", "8h", 0.0995, 0.7621, 0], ["H", "2b", 0, 0, 0.5]], "relaxed_in": "r²SCAN", "starting_structure": "a calculated one, made by putting other elements into a structure from the Materials Project or the Crystallography Open Database and relaxing it with the learned potential PET-OMat"}, "ground_state": {"method": "r²SCAN", "program": "dft", "energy_above_hull_meV_per_atom": 8, "magnetic_order": "none"}, "notes_on_the_results": {"notes": ["The plasma frequency is 1.92 eV in the ab plane and 1.56 along c, with a root mean square of 1.81. On their own k-mesh, these sums have 0.71 states per eV and atom at the Fermi level.", "The resistivity times λ is 34.5 × 10⁻¹⁶ Ω m² in the ab plane and 46.4 along c, with a harmonic mean of 37.7."]}, "run_times": {"this_property": ["r²SCAN single point with band energies, 9 runs (14 atoms, 160 k-points): from 8 s (bands at 31 k-points) to 1.8 min (bands at 1,498 k-points) on 16 vCPUs, summing to 5.7 min.", "BoltzTraP2, band interpolation and Boltzmann transport, 5 runs (14 atoms): from 2 s (6 bands, 96 irreducible k-points) to 18 s (6 bands, 1,498 irreducible k-points) on 4 vCPUs (AMD EPYC), summing to 31 s.", "Together these used 94 vCPU-minutes."]}}